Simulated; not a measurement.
{"formula": "NbMnNi4", "space_group": "C2/m", "property": "magnetic ground state among collinear orders", "method": {"name": "r²SCAN", "program": "dft", "known_error": "On metals of V to Ni other than oxides and halides in our tests, it told rightly whether a magnet has a net moment or is an antiferromagnet in 82 of 96, made strong magnets' net moments 14% too large on average, and gave moments to 13 of 22 that have no magnetic order. Its competing phases and elements may have used any of our builds. Put on one zero, their energies agreed within 0.13 meV per atom in nine of ten, but about one magnetic run in fifty ended in another state."}, "notes": ["The moments are spins alone, and a site's is that within a sphere whose radius is about 0.4 of its atom's shortest bond.", "A label such as Ni1 counts that element's sites, in the structure's order.", "Plain r²SCAN's moments in the antiferromagnetic metals that we tested were about right where the measured ones are large, but 1 to 2 μB too high where those are about 2 μB or less. Plain r²SCAN also gives moments, small or large, to many metals that have no magnetic order."], "caution": "Some of these results are doubtful; see the notes after them.", "values": {"magnetic_order": "antiferromagnetic", "kind_of_order_is_decided_in_this_method": true, "net_moment_μB_per_formula_unit": 0.0, "site_moments_μB": {"Mn": [3.43, -3.43], "Ni1": [0.17, -0.17], "Ni2": [0.12, -0.12]}, "list_of_orders": [{"order": "the ground state's order (spins opposed in none of the Mn–Mn pairs at 3.43 Å, all at 4.49 Å and all at 5.41 Å)", "energy_meV_per_magnetic_atom": -46}, {"order": "spins opposed in none of the Mn–Mn pairs at 3.43 Å, half at 4.49 Å and all at 5.41 Å", "energy_meV_per_magnetic_atom": -38}, {"order": "spins opposed in none of the Mn–Mn pairs at 3.43 Å, none at 4.49 Å and all at 5.41 Å", "energy_meV_per_magnetic_atom": -38}, {"order": "spins opposed in none of the Mn–Mn pairs at 3.43 Å, all at 4.49 Å and none at 5.41 Å", "energy_meV_per_magnetic_atom": -21}, {"order": "parallel spins", "energy_meV_per_magnetic_atom": 0}, {"order": "spins opposed in all of the Mn–Mn pairs at 3.43 Å, half at 4.49 Å and all at 5.41 Å", "energy_meV_per_magnetic_atom": 85}]}, "structure": {"cell": {"a": 8.269, "b": 3.397, "c": 5.496, "beta": 109.88}, "sites": [["Nb", "2a", 0, 0, 0], ["Mn", "2c", 0, 0, 0.5], ["Ni", "4i", 0.3328, 0, 0.661], ["Ni", "4i", 0.3332, 0, 0.1707]], "relaxed_in": "r²SCAN", "starting_structure": "a calculated one from the Alexandria database"}, "ground_state": {"method": "r²SCAN", "program": "dft", "energy_above_hull_meV_per_atom": 109}, "notes_on_the_results": {"notes": ["By their coarse meshes of k-points, the list's energies can be several meV off.", "Spins are parallel out to 3.40 Å, and opposed in all of the Mn–Mn pairs at 4.47 Å and in all at 5.50 Å.", "This is the lowest state found from eight collinear starts. The list's distances and energies, per Mn, are from rougher runs with fewer k-points, on the structure relaxed from parallel spins. With the two compared states relaxed and with the full k-points, this state lies 57 meV per Mn below parallel spins. The list leaves out further states, from +44 up."]}}